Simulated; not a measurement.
{"formula": "Zr4VFe5", "space_group": "P4/mmm", "property": "magnetic moments under pressure", "method": {"name": "r²SCAN, from cells of slightly less and more volume with the shape and atoms relaxed, at 0 K", "program": "dft", "known_error": "In our tests of r²SCAN on three strongly magnetic metals, the net moment's fall with pressure was within 12% of the measured one in two of them, but three times too small in YFe₂, and in 29 crystals whose d ln m/d ln V was 1 or more, another meta-GGA found no magnetic order in half, and typically differed by a factor of two in the rest."}, "notes": ["The remaining notes are on the crystal's structure and ground state.", "r²SCAN puts the magnetic metals Cr, Fe and Co too low in energy beside many of their compounds, so one that has been made can seem unstable, most of all where that element is among its competing phases.", "r²SCAN can give a metal moments that are too large, or that the real one lacks, and can choose the wrong order."], "caution": "The crystal's structure or ground state is in some doubt; see the notes after the results.", "values": {"log_moment_slope_with_log_volume": 2.19, "hydrostatic_bulk_modulus_GPa": 116}, "structure": {"cell": {"a": 3.157, "c": 15.882}, "sites": [["Zr", "2g", 0, 0, 0.1974], ["Zr", "2g", 0, 0, 0.4], ["V", "1a", 0, 0, 0], ["Fe", "1d", 0.5, 0.5, 0.5], ["Fe", "2h", 0.5, 0.5, 0.0866], ["Fe", "2h", 0.5, 0.5, 0.2982]], "relaxed_in": "r²SCAN", "starting_structure": "a guess, made by putting other elements into a known structure and scaling its cell"}, "ground_state": {"method": "r²SCAN", "program": "dft", "energy_above_hull_meV_per_atom": 140, "magnetic_order": "ferrimagnetic", "kind_of_order_is_decided_in_this_method": false}, "notes_on_the_results": {"notes": ["With 2% less and more volume (steps of 0.02 in ln V), and the shape and atoms relaxed, in the same magnetic order, the pressure changes by +2.41 and −2.21 GPa, which is a bulk modulus of 116 GPa. Each 1% of volume changes a by 0.33% and c by 0.34%.", "The integral of the spin density's size, which is 1.53 μB per atom, changes by −4.44% when squeezed and by +4.31% when stretched, so d ln m/d ln V is 2.19. The net moment changes by −0.080 and +0.066 μB per formula unit.", "The remaining notes are on the crystal's structure and ground state.", "The magnetic order is undecided, since the lowest states are too close to rank with confidence."]}, "run_times": {"this_property": ["r²SCAN relaxation in a fixed cell, 5 runs (10 atoms, 576 k-points, spin-polarised): from 32 s to 61 s (both of those: 2 steps) on 16 vCPUs (Intel Xeon), summing to 3.5 min."]}}